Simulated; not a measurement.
{"formula": "CuSc5Se4", "space_group": "I4/m", "property": "orbital make-up of the electronic states", "method": {"name": "r²SCAN, with Löwdin's projections of the states", "program": "our DFT code", "known_error": "In our tests on 61 crystals, our DFT code and VASP agreed within 0.05 eV on a centre and 1 point on a share nine times in ten, but another choice of orbitals often changes a share by 10 to 60% of itself, and typically moves a centre by 0.1 eV, or by 0.3 for an early metal's d and 0.7 for a metal's p."}, "notes": ["Our DFT code projects the states on free atoms' orbitals, made orthogonal by Löwdin's method, and our own script averages over energy, so counts and shares are approximate.", "A shell's centre is the mean energy of the middle 80% of its filled states, over all its element's atoms, and its marks are the means around their 10% and 90% points. Its count includes its share of the bonds, so a formally empty shell has one too.", "Energies are from the Fermi level, and states are counted down to −12 eV, or −17 for Sc 3d and Se 4p. A shell may have gaps between its marks, so its centre is a mean and needn't be a level. Weight in a distant band can pull a mark far out, and the centre too.", "Densities of states are of both spins, and are converged to about 5%, except beside narrow peaks and in dips. Those at the Fermi level are averaged over about 0.1 eV, so beside a steep edge they take in its tail.", "The rest of the states lies in shells that aren't named, such as most elements' outer s, or in no orbital, as between the atoms. Most metals' empty p shells aren't projected on, so their neighbours' counts and shares take in part of that weight.", "The d shell of Sc is wide enough to take in part of the neighbours' states, so its weight in the filled states and at the Fermi level can be too high.", "These states are calculated without spin–orbit coupling, which would split Se 4p.", "The remaining notes are on the crystal's structure and ground state.", "r²SCAN puts Cu's and Ag's filled d levels too high, so such a compound's gap is typically 0.6 to 1.1 eV too narrow, and can close."], "values": {"filled_shells": {"Cu 3d": {"electrons_per_atom": 9.6, "centre_eV": -3.38, "lower_mark_eV": -3.8, "upper_mark_eV": -3.1}, "Sc 3d": {"electrons_per_atom": 2.0, "centre_eV": -2.56, "lower_mark_eV": -7.5, "upper_mark_eV": -0.3}, "Se 4p": {"electrons_per_atom": 4.8, "centre_eV": -4.81, "lower_mark_eV": -6.2, "upper_mark_eV": -3.5}}, "states_at_the_fermi_level_per_eV_per_atom": 0.3, "mean_states_per_eV_per_atom_in_ranges_from_the_fermi_level": {"−1.5 to 0 eV": 0.4, "−0.3 to 0 eV": 0.43, "0 to 0.3 eV": 0.38, "0 to 1.5 eV": 0.71}, "shares_at_the_fermi_level_percent": {"Sc 3d": 76, "Se 4p": 5, "Cu 3d": 2, "the rest": 17}, "states_at_the_fermi_level_per_eV_per_atom_of_its_element": {"Cu 3d": 0.058, "Sc 3d": 0.45, "Se 4p": 0.038}}, "structure": {"cell": {"a": 8.592, "c": 5.46}, "sites": [["Cu", "2a", 0, 0, 0], ["Sc", "2b", 0, 0, 0.5], ["Sc", "8h", 0.0956, 0.2842, 0], ["Se", "8h", 0.1964, 0.5945, 0]], "relaxed_in": "r²SCAN", "starting_structure": "a calculated one from the Alexandria database"}, "ground_state": {"method": "r²SCAN", "program": "our DFT code", "energy_above_hull_meV_per_atom": 28, "magnetic_order": "none"}, "notes_on_the_results": {"notes": ["Within 1.5 eV of the Fermi level the density of states, per eV and atom and averaged over about 0.1 eV, is highest (1.40) at the upper end of that range. Unaveraged, it is under 0.002, as in a gap or a very light band, from about −2.88 to −0.93 eV."]}, "run_times": {"this_property": ["Our DFT code, r²SCAN single point with density of states (10 atoms, 8×8×8 k-mesh, 14×14×14 k-mesh for the density of states): 32 s on 16 vCPUs (AMD EPYC)."]}}